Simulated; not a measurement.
{"formula": "La3Ag5Al6", "space_group": "Pmmn", "property": "orbital make-up of the electronic states", "method": {"name": "r²SCAN, with Löwdin's projections of the states", "program": "our DFT code", "known_error": "In our tests on 61 crystals, our DFT code and VASP agreed within 0.05 eV on a centre and 1 point on a share nine times in ten, but another choice of orbitals often changes a share by 10 to 60% of itself, and typically moves a centre by 0.1 eV, or by 0.3 for an early metal's d and 0.7 for a metal's p."}, "notes": ["Our DFT code projects the states on free atoms' orbitals, made orthogonal by Löwdin's method, and our own script averages over energy, so counts and shares are approximate.", "A shell's centre is the mean energy of the middle 80% of its filled states, over all its element's atoms, and its marks are the means around their 10% and 90% points. Its count includes its share of the bonds, so a formally empty shell has one too.", "Energies are from the Fermi level, and states are counted down to −12 eV, or −17 for La 5d and Al 3p. A shell may have gaps between its marks, so its centre is a mean and needn't be a level. Weight in a distant band can pull a mark far out, and the centre too.", "Densities of states are of both spins, and are converged to about 5%, except beside narrow peaks and in dips. Those at the Fermi level are averaged over about 0.1 eV, so beside a steep edge they take in its tail.", "The rest of the states lies in shells that aren't named, such as most elements' outer s, or in no orbital, as between the atoms. Most metals' empty p shells aren't projected on, so their neighbours' counts and shares take in part of that weight.", "The d shell of La is wide enough to take in part of the neighbours' states, so its weight in the filled states and at the Fermi level can be too high.", "The f shell of La is empty in the free atom, so its count is mixed in from other states, and its weight in the filled states and at the Fermi level depends much on the projection."], "values": {"filled_shells": {"La 5d": {"electrons_per_atom": 2.4, "centre_eV": -2.2, "lower_mark_eV": -6.1, "upper_mark_eV": -0.2}, "La 4f": {"electrons_per_atom": 0.1, "centre_eV": -1.74, "lower_mark_eV": -5.5, "upper_mark_eV": -0.2}, "Ag 4d": {"electrons_per_atom": 9.7, "centre_eV": -5.41, "lower_mark_eV": -6.1, "upper_mark_eV": -4.5}, "Al 3p": {"electrons_per_atom": 2.3, "centre_eV": -2.57, "lower_mark_eV": -6.2, "upper_mark_eV": -0.4}}, "states_at_the_fermi_level_per_eV_per_atom": 0.5, "mean_states_per_eV_per_atom_in_ranges_from_the_fermi_level": {"−1.5 to 0 eV": 0.53, "−0.3 to 0 eV": 0.57, "0 to 0.3 eV": 0.46, "0 to 1.5 eV": 0.43}, "shares_at_the_fermi_level_percent": {"La 5d": 40, "Al 3p": 39, "Ag 4d": 5, "La 4f": 4, "the rest": 12}, "states_at_the_fermi_level_per_eV_per_atom_of_its_element": {"La 5d": 0.93, "La 4f": 0.088, "Ag 4d": 0.075, "Al 3p": 0.46}}, "structure": {"origin_choice": 2, "cell": {"a": 4.624, "b": 13.815, "c": 9.294}, "sites": [["La", "2a", 0.25, 0.25, 0.239], ["La", "4e", 0.25, 0.5425, 0.2499], ["Ag", "2a", 0.25, 0.25, 0.735], ["Ag", "4e", 0.25, 0.1126, 0.9665], ["Ag", "4e", 0.25, 0.597, 0.6099], ["Al", "2b", 0.25, 0.75, 0.072], ["Al", "2b", 0.25, 0.75, 0.434], ["Al", "4e", 0.25, 0.1085, 0.5316], ["Al", "4e", 0.25, 0.5951, 0.8949]], "relaxed_in": "r²SCAN", "starting_structure": "a calculated one from the Alexandria database"}, "ground_state": {"method": "r²SCAN", "program": "our DFT code", "energy_above_hull_meV_per_atom": 66, "magnetic_order": "none"}, "notes_on_the_results": {"notes": ["Within 1.5 eV of the Fermi level the density of states, per eV and atom and averaged over about 0.1 eV, is highest (0.62) at −0.20 eV. Within 1.5 eV of the Fermi level it is lowest (0.35) at +0.55 eV."]}, "run_times": {"this_property": ["Our DFT code, r²SCAN single point with density of states (28 atoms, 96 k-points, 490-point k-mesh for the density of states): 1.7 min on 16 vCPUs (Intel Xeon)."]}}